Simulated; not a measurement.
{"formula": "Ca2VWO6", "space_group": "I4/m", "property": "Bader charges", "method": {"name": "r²SCAN+U (U = 1 eV on V and 3 eV on W), with Bader's analysis of the density", "program": "our DFT code", "known_error": "In our tests on over 100 crystals, our DFT code's and VASP's mean charges of an element differed by 0.01 e in the median, and by about 0.3 e at most, in perchlorates, where our DFT code's match a calculation with all the electrons."}, "notes": ["A Bader charge is not an oxidation state: in a salt it's usually smaller, and in an alloy it also counts how the atoms share the space.", "Our own script averages the atoms' charges, and gives any maximum of the density on a bond between two like atoms of a non-metal or metalloid to those atoms.", "The values leave out spin–orbit coupling.", "The remaining notes are on the crystal's structure and ground state.", "The gap in r²SCAN+U may be too narrow, but a U on Mo or W can also open a gap in a crystal that is really a metal.", "The magnetic orders were compared without spin–orbit coupling, which is strong on W, and can change which is lowest.", "r²SCAN+U can choose the wrong magnetic order, or give one to a crystal that really has none."], "caution": "The crystal's structure or ground state is in some doubt; see the notes after the results.", "structure": {"cell": {"a": 5.451, "c": 7.818}, "sites": [["Ca", "4d", 0, 0.5, 0.25], ["V", "2a", 0, 0, 0], ["W", "2b", 0, 0, 0.5], ["O", "4e", 0, 0, 0.2572], ["O", "8h", 0.1869, 0.3097, 0]], "relaxed_in": "r²SCAN+U (U = 1 eV on V and 3 eV on W)", "starting_structure": "a calculated one from the Open Quantum Materials Database"}, "values": {"mean_charges_e": {"Ca": 1.62, "V": 1.98, "W": 2.83, "O": -1.34}, "mean_basin_volumes_Å3": {"Ca": 11.9, "V": 7.5, "W": 9.4, "O": 12.6}}, "ground_state": {"method": "r²SCAN+U", "program": "our DFT code", "energy_above_hull_meV_per_atom": 37, "magnetic_order": "antiferromagnetic"}, "notes_on_the_results": {"notes": ["The remaining notes are on the crystal's structure and ground state.", "Another structure of this formula, one from the Materials Project in space group P2_1/c, lies 34 meV per atom below the crystal.", "The lowest calculated mixture of competing phases rests on the fitted energy of W, with which that metal's compounds are usually off by 0.1 eV for each of its atoms, and seldom by over 0.3. Alloys and other metal-rich compounds of W are left out in r²SCAN+U, and one of them might lower the mixture."]}, "run_times": {"this_property": ["Our DFT code, r²SCAN+U single point with Bader charges (20 atoms, 216 k-points, spin-polarised): 48 s on 16 vCPUs (AMD EPYC)."]}}